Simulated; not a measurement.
{"formula": "CoTiO3", "space_group": "R-3", "property": "the optical frequencies, with the atoms that move in each", "method": {"name": "lattice dynamics at Γ, starting from the crystal as relaxed in r²SCAN+rVV10", "program": "our DFT code", "run_in": "r²SCAN+rVV10", "as_run": ["Our DFT code calculated the vibrations at Γ from displacements in r²SCAN+rVV10, for the relaxed crystal, in its magnetic order."], "in_general": "The harmonic frequencies at the zone centre of the primitive cell are calculated in the ground state's own method and magnetic order, for a metal or an insulator. They leave out the longitudinal shift, anharmonicity and the rest of the zone, so they can't show that a crystal is stable. Against 15 or more crystals' measurements, r²SCAN's and HSE06's highest frequency was typically 2 or 3% off, more if soft. Our DFT code gives the force constants, or VASP the forces on displaced atoms, from which our own scripts take them. The scripts impose the crystal's symmetry and the acoustic sum rule, and find the modes."}, "notes": ["Our DFT code calculated the vibrations at Γ from displacements in r²SCAN+rVV10, for the relaxed crystal, in its magnetic order."], "values": {"lowest_optical_vibration_at_Γ_in_cm⁻¹": 171, "highest_vibration_at_Γ_without_the_longitudinal_shift_in_cm⁻¹": 684}, "structure": {"cell": {"a": 5.042, "c": 13.772}, "sites": [["Co", "6c", 0, 0, 0.1445], ["Ti", "6c", 0, 0, 0.3553], ["O", "18f", 0.0191, 0.3695, 0.92]], "relaxed_in": "r²SCAN+rVV10", "starting_structure": "a measured one from the Crystallography Open Database"}, "notes_on_the_results": {"notes": ["Optical vibrations at Γ in cm⁻¹, each with the element that has the largest share of its kinetic energy: 171 (88% Co), 210 (×2, 87% Co), 233 (×2, 43% Co), 244 (87% Ti), 245 (51% Co), 275 (×2, 94% O), 304 (×2, 75% O), 331 (×2, 53% Ti), 378 (55% O), 388 (99% O), 422 (×2, 93% O), 464 (×2, 69% O), 480 (98% O), 490 (73% O), 518 (×2, 87% O), 612 (×2, 88% O), 674 (95% O), 684 (99% O). In a polar crystal these are the transverse frequencies.", "Each element's frequency in cm⁻¹, if one of its atoms moved in every primitive cell, all in step, with the other atoms held, as a root mean square over sites and directions: Co 216, Ti 337 and O 453. The root mean square of all the frequencies at Γ, with the three acoustic ones as zero, is 394 cm⁻¹."]}, "run_times": {"this_calculation": ["Our DFT code, r²SCAN+rVV10 finite-difference Γ-point phonons with their ground state (20 atoms, 108 k-points, spin-polarised): 38 min on 16 vCPUs (AMD EPYC)."]}}